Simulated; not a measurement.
{"formula": "BiZnF5", "space_group": "C2/c", "property": "refractive index and optical absorption", "method": {"name": "r²SCAN with spin–orbit coupling, by independent particles, with the shift that would give HSE06's gap without the coupling, and without excitons, local fields or phonons", "program": "dft", "known_error": "In our tests it missed 15 measured gaps of compounds of Tl, Pb or Bi by 0.4 eV on average, mostly too low, and eight refractive indices were 4% too high."}, "notes": ["Each transition is smeared by 0.1 eV, which limits how well an onset is placed.", "The remaining notes are on the crystal's structure and ground state.", "Without spin–orbit coupling, the gap in r²SCAN of a compound of Pb, Bi or Po can be far wider than the real one, as it is in PbTe and Bi₂Te₃.", "With spin–orbit coupling a gap in r²SCAN is usually too narrow, so it needn't be nearer the real one than the gap without."], "caution": "The crystal's structure or ground state is in some doubt; see the notes after the results.", "values": {"refractive_index_at_long_wavelengths": 1.64, "electronic_permittivity": 2.69, "refractive_index_at_589_nm": 1.67, "refractive_index_at_589_nm_by_polarisation": {"at 5° from c": 1.65, "nearly perpendicular to the bc plane": 1.68, "along b": 1.68}, "birefringence_at_long_wavelengths": 0.028, "birefringence_at_589_nm": 0.026, "abbe_number": 29, "onset_of_direct_absorption_at_1_per_μm_eV": 4.8, "onset_above_band_gap_eV": 0.03, "onset_of_direct_absorption_at_10_per_μm_eV": 4.95, "direct_absorption_at_589_nm_per_μm": 0, "efficiency_of_an_ideal_solar_cell_0.5_μm_thick_by_direct_absorption_percent": 0.0}, "structure": {"cell": {"a": 9.201, "b": 6.627, "c": 8.489, "beta": 118.13}, "sites": [["Bi", "4a", 0, 0, 0], ["Zn", "4e", 0, 0.5147, 0.25], ["F", "4e", 0, 0.8557, 0.25], ["F", "8f", 0.0385, 0.3179, 0.4396], ["F", "8f", 0.2302, 0.4361, 0.8365]], "relaxed_in": "r²SCAN", "starting_structure": "a calculated one from the Alexandria database"}, "ground_state": {"method": "r²SCAN", "program": "dft", "energy_above_hull_meV_per_atom": 137, "magnetic_order": "none"}, "notes_on_the_results": {"notes": ["Every transition is moved up by 1.00 eV, which without the coupling would make the least direct gap 5.47 eV, as in HSE06. The coupling narrows r²SCAN's least direct gap by 0.68 eV, to 3.80 eV, which the shift makes 4.80 eV. It narrows r²SCAN's band gap by 0.64 eV, and the same change turns the 5.40 eV in HSE06 into 4.76 eV.", "The polarisations' onsets lie close together: their spread, from where one reaches 1 per μm to where all do, is 0.04 eV.", "Up to 12 eV, the mean ε₂, smoothed by 0.1 eV, has peaks of 1.6 at 5.1 eV, 2.0 at 5.7 eV, 4.0 at 7.4 eV and 2.4 at 8.7 eV.", "Without the coupling, by the same functional and shift, absorption would reach 1 per μm at 5.51 eV, which is 0.11 eV above its band gap of 5.40 eV; the spread between polarisations would be 0.35 eV; the index at 589 nm would be 1.64; the Abbe number would be 37.3; a film's efficiency would be 0.0%.", "The remaining notes are on the crystal's structure and ground state.", "The crystal's relaxation moved far from the starting structure.", "Another structure of this formula, one from the Materials Project in space group C2/c too but with its atoms arranged differently, lies 76 meV per atom below the crystal."]}, "run_times": {"this_property": ["r²SCAN single point (14 atoms, 48 k-points): 14 s on 4 vCPUs (Intel Xeon).", "HSE06 single point with band energies (14 atoms, 30 k-points, bands at 5 k-points): 30 s on 16 vCPUs (Intel Xeon).", "r²SCAN+SOC single point with band energies (14 atoms, 48 k-points, with a search for the band edges over many further k-points): 12 s on 16 vCPUs (Intel Xeon).", "r²SCAN+SOC single point with independent-particle optics (14 atoms, 60 k-points, 1,620-point k-mesh for the optics, 218 bands): 10 min on 16 vCPUs (Intel Xeon).", "r²SCAN single point with independent-particle optics (14 atoms, 60 k-points, 1,620-point k-mesh for the optics, 109 bands): 36 s on 16 vCPUs (Intel Xeon).", "r²SCAN single point with independent-particle optics (14 atoms, 75 k-points, 109 bands, k·p interpolation between the k-points): 54 s on 4 vCPUs (Intel Xeon).", "Together these used 3.2 vCPU-hours."]}}